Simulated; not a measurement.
{"material": "amorphous Si₀.₇Y₀.₃O₁.₃₅N₀.₃₄ on GaN", "family": "amorphous insulators on GaN and silicon carbide", "design": {"channel": "GaN", "host": "Si", "guest": "Y", "share": 0.3, "nitrogen": 0.2}, "what": "one cell of amorphous Si₀.₇Y₀.₃O₁.₃₅N₀.₃₄", "formula": "Y13N15O57Si30", "method": "Quenched from the melt with the learned potential PET-MAD, which also gave the vibrations, and relaxed with its cell in r²SCAN (our DFT code). The gap with vibrations is from one snapshot, so its difference from the gap at rest is noisy. A gap is at Γ. It passes over one filled level for every 20 anions, and up to as many empty ones that are spread over fewer than ten atoms. The optical permittivity is from r²SCAN in VASP.", "check_against_measurements": {"summary": "Barriers for holes were compared with 18 photoemission values from three groups, mostly of simple oxides on GaN. A change of insulator within one group's values was 0.63 eV off, against 1.03 eV for predicting no change, but among the metal oxides alone it was hardly better than predicting no change. Barriers for electrons failed the same check (1.6 eV off, no better than no change), and oxynitrides, the interface's own dipole and the other properties are unchecked.", "properties": {"barrier for holes": {"bar": "missed, with an error in a change of 0.63 eV, where 0.5 was allowed and predicting no change gives 1.03", "least_change_taken_as_resolved": "0.65 eV"}}, "failed": {"barrier for electrons": "an error in a change of 1.63 eV, against a bar of 0.50 and 1.60 for predicting no change"}}, "known_limit": "Against 12 measured cases on GaN and SiC, ten of this method's conduction edges were within about 0.8 eV, as often high as low. MgO's was about 3 eV too low, and that of an oxide of Al and Ti 1.5 eV too high. So a change in the barrier for electrons between insulators was no better than predicting none.", "caveats": ["By our own rule, a cell is partly crystallised if its cations' strongest Bragg peak is over half a perfect crystal's. Glassy ones have 0.15 to 0.4 of it, and some lie between.", "The hybrid's gaps of these glasses can miss those of real films by about 2 eV either way. Silica's is 9.9 eV against a measured 8.9 (Afanas'ev and Stesmans, 2000), and MgO's barriers on GaN are 2.3 eV for holes and 0.1 for electrons, against a measured 1.2 and 2.8 (Supardan and colleagues, 2019)."], "quench_ps": 13.8, "partly_crystallised": false, "density_g_cm3": 3.436, "optical_permittivity_zz": 3.064, "gap_ev": {"r2scan": 4.119, "hse06": 5.056, "dielectric_dependent_pbe0": 6.475, "dielectric_dependent_pbe0_with_vibrations": 6.275}, "cations": {"Si": {"anions_around": 3.933, "median_bond_angstrom": 1.649}, "Y": {"anions_around": 6.462, "median_bond_angstrom": 2.337}}, "largest_force_left_ev_angstrom": 0.047, "structure_from_learned_potential": {"lattice_angstrom": [[11.478, 0.0, 0.0], [0.0, 11.478, 0.0], [0.0, 0.0, 11.478]], "sites_fractional": [["Y", 0.5496, 0.0392, 0.0303], ["Si", 0.745, 0.0792, 0.4619], ["Si", 0.175, 0.1286, 0.8124], ["Si", 0.2294, 0.079, 0.4464], ["Si", 0.4927, 0.5499, 0.8467], ["O", 0.0455, 0.4471, 0.2589], ["O", 0.4507, 0.4895, 0.7276], ["N", 0.2518, 0.2262, 0.1011], ["Si", 0.9738, 0.9904, 0.1073], ["O", 0.4663, 0.3508, 0.1579], ["O", 0.5622, 0.7711, 0.3748], ["O", 0.3372, 0.0038, 0.1115], ["Si", 0.3828, 0.782, 0.9593], ["O", 0.3394, 0.0373, 0.5176], ["O", 0.605, 0.1564, 0.1745], ["O", 0.9843, 0.6014, 0.1173], ["O", 0.6975, 0.3193, 0.0141], ["O", 0.8432, 0.9919, 0.7737], ["O", 0.1153, 0.0124, 0.4975], ["Si", 0.1388, 0.594, 0.8279], ["O", 0.1962, 0.4108, 0.5532], ["Si", 0.2938, 0.3351, 0.4781], ["Si", 0.5923, 0.903, 0.3376], ["Si", 0.7979, 0.3115, 0.4843], ["O", 0.7229, 0.0341, 0.9636], ["O", 0.1683, 0.607, 0.9641], ["Y", 0.9117, 0.7042, 0.9601], ["N", 0.3044, 0.1825, 0.7608], ["O", 0.8706, 0.3099, 0.3624], ["Si", 0.293, 0.6034, 0.0314], ["O", 0.9094, 0.1119, 0.113], ["Y", 0.0728, 0.6836, 0.6073], ["Si", 0.7879, 0.466, 0.8053], ["O", 0.5394, 0.4424, 0.9293], ["O", 0.8522, 0.4108, 0.1384], ["N", 0.4677, 0.5548, 0.2916], ["N", 0.6921, 0.2102, 0.5127], ["Y", 0.7812, 0.6277, 0.527], ["O", 0.5811, 0.5936, 0.5077], ["Y", 0.5784, 0.4158, 0.602], ["O", 0.5098, 0.0529, 0.7139], ["Si", 0.7469, 0.4499, 0.0488], ["O", 0.1117, 0.0138, 0.122], ["Si", 0.606, 0.3189, 0.8973], ["Si", 0.2985, 0.7674, 0.7262], ["N", 0.5187, 0.1986, 0.9007], ["O", 0.1355, 0.7492, 0.4315], ["O", 0.2528, 0.0493, 0.3104], ["N", 0.0621, 0.2243, 0.8283], ["Si", 0.9889, 0.4608, 0.13], ["Si", 0.8149, 0.8116, 0.2314], ["O", 0.6264, 0.9886, 0.4481], ["O", 0.4302, 0.7788, 0.6852], ["O", 0.4511, 0.1934, 0.346], ["O", 0.2947, 0.4019, 0.3511], ["O", 0.6993, 0.8937, 0.2475], ["Si", 0.1054, 0.9411, 0.6204], ["Y", 0.6361, 0.7022, 0.0023], ["O", 0.3083, 0.3866, 0.9224], ["O", 0.7424, 0.4399, 0.4988], ["O", 0.9339, 0.8877, 0.203], ["O", 0.8443, 0.7289, 0.344], ["O", 0.484, 0.961, 0.268], ["N", 0.2933, 0.4858, 0.1242], ["N", 0.2324, 0.6325, 0.7234], ["Y", 0.0382, 0.374, 0.441], ["O", 0.6452, 0.519, 0.1301], ["O", 0.7862, 0.7336, 0.1189], ["Si", 0.4384, 0.1427, 0.7928], ["Si", 0.5526, 0.4567, 0.2177], ["Si", 0.3034, 0.349, 0.0555], ["N", 0.7839, 0.5379, 0.9397], ["O", 0.9363, 0.9235, 0.9816], ["O", 0.747, 0.8183, 0.626], ["O", 0.803, 0.5532, 0.6971], ["O", 0.9029, 0.3751, 0.8267], ["O", 0.6215, 0.3531, 0.2897], ["Si", 0.8087, 0.9393, 0.9078], ["Y", 0.0191, 0.6459, 0.3083], ["Si", 0.3209, 0.5103, 0.267], ["Y", 0.5924, 0.8304, 0.7547], ["O", 0.0405, 0.3931, 0.0163], ["N", 0.4137, 0.3181, 0.5585], ["O", 0.5941, 0.6435, 0.8177], ["Y", 0.8812, 0.1971, 0.7335], ["O", 0.2313, 0.6186, 0.2935], ["N", 0.4083, 0.628, 0.9394], ["N", 0.9833, 0.8578, 0.6241], ["O", 0.3041, 0.8348, 0.2924], ["O", 0.1116, 0.0358, 0.7238], ["O", 0.2039, 0.2216, 0.4492], ["O", 0.2087, 0.8428, 0.6399], ["Si", 0.2619, 0.7329, 0.3759], ["Si", 0.2222, 0.0892, 0.0685], ["Si", 0.4975, 0.65, 0.4113], ["Y", 0.7954, 0.214, 0.2078], ["N", 0.7571, 0.8057, 0.8882], ["O", 0.8286, 0.0301, 0.5666], ["O", 0.976, 0.5646, 0.4782], ["O", 0.0156, 0.6585, 0.8043], ["N", 0.6876, 0.3525, 0.7755], ["N", 0.5089, 0.8552, 0.962], ["O", 0.806, 0.0826, 0.3398], ["Si", 0.0363, 0.3572, 0.8782], ["Si", 0.5265, 0.2464, 0.2468], ["O", 0.3675, 0.6861, 0.4568], ["O", 0.2891, 0.8226, 0.8592], ["Si", 0.8513, 0.9123, 0.6465], ["Y", 0.2918, 0.3853, 0.7287], ["Si", 0.3423, 0.9623, 0.2483], ["Y", 0.4921, 0.1352, 0.5249], ["O", 0.3077, 0.7401, 0.0795], ["O", 0.1139, 0.4531, 0.8043], ["O", 0.9114, 0.2956, 0.5757], ["O", 0.2105, 0.0592, 0.9305]]}, "structure_after_r2scan": {"lattice_angstrom": [[11.58, -0.034, -0.007], [-0.034, 11.22, 0.07], [-0.007, 0.07, 11.608]], "sites_fractional": [["Y", 0.5602, 0.043, 0.0282], ["Si", 0.7436, 0.0769, 0.4629], ["Si", 0.1719, 0.1255, 0.8127], ["Si", 0.2289, 0.0761, 0.445], ["Si", 0.4929, 0.5507, 0.8463], ["O", 0.043, 0.4451, 0.26], ["O", 0.4518, 0.4854, 0.7306], ["N", 0.2431, 0.225, 0.094], ["Si", 0.9722, 0.9907, 0.1078], ["O", 0.4733, 0.3484, 0.1626], ["O", 0.5631, 0.7688, 0.3704], ["O", 0.3338, 0.0031, 0.1111], ["Si", 0.3864, 0.7874, 0.9555], ["O", 0.3379, 0.0313, 0.5148], ["O", 0.6113, 0.1531, 0.1793], ["O", 0.9864, 0.606, 0.1196], ["O", 0.6983, 0.3173, 0.0134], ["O", 0.8488, 0.9915, 0.7714], ["O", 0.115, 0.0076, 0.4943], ["Si", 0.1409, 0.5975, 0.8333], ["O", 0.1954, 0.4164, 0.5506], ["Si", 0.2921, 0.3366, 0.4794], ["Si", 0.591, 0.9041, 0.3326], ["Si", 0.796, 0.3124, 0.488], ["O", 0.7288, 0.0439, 0.9551], ["O", 0.1724, 0.6109, 0.9671], ["Y", 0.9133, 0.7071, 0.9617], ["N", 0.3016, 0.1826, 0.7658], ["O", 0.8677, 0.3135, 0.3672], ["Si", 0.2975, 0.6061, 0.0308], ["O", 0.9112, 0.1157, 0.1166], ["Y", 0.073, 0.6743, 0.6101], ["Si", 0.7907, 0.4696, 0.8068], ["O", 0.5423, 0.4439, 0.93], ["O", 0.8523, 0.4121, 0.1385], ["N", 0.4685, 0.5529, 0.2912], ["N", 0.69, 0.2088, 0.5118], ["Y", 0.781, 0.6312, 0.5285], ["O", 0.5789, 0.5925, 0.5081], ["Y", 0.5763, 0.4146, 0.604], ["O", 0.507, 0.0545, 0.7128], ["Si", 0.7475, 0.4497, 0.049], ["O", 0.1098, 0.0069, 0.1218], ["Si", 0.6086, 0.3195, 0.897], ["Si", 0.2997, 0.7675, 0.7252], ["N", 0.5184, 0.1988, 0.8984], ["O", 0.1382, 0.742, 0.4349], ["O", 0.2532, 0.0534, 0.3094], ["N", 0.0594, 0.2217, 0.8313], ["Si", 0.9889, 0.4622, 0.1319], ["Si", 0.8103, 0.8102, 0.2288], ["O", 0.6256, 0.9854, 0.4454], ["O", 0.4294, 0.7809, 0.6823], ["O", 0.456, 0.1892, 0.3471], ["O", 0.2946, 0.398, 0.3502], ["O", 0.696, 0.8958, 0.2415], ["Si", 0.103, 0.9386, 0.6186], ["Y", 0.6375, 0.7025, 0.9974], ["O", 0.306, 0.3936, 0.9193], ["O", 0.741, 0.442, 0.5064], ["O", 0.9308, 0.8854, 0.2021], ["O", 0.8389, 0.7273, 0.3423], ["O", 0.4815, 0.961, 0.2659], ["N", 0.296, 0.4847, 0.123], ["N", 0.2351, 0.6283, 0.7278], ["Y", 0.0366, 0.371, 0.4417], ["O", 0.6472, 0.5191, 0.1297], ["O", 0.7831, 0.7321, 0.1174], ["Si", 0.4356, 0.143, 0.7933], ["Si", 0.5562, 0.4561, 0.2192], ["Si", 0.2924, 0.3507, 0.0485], ["N", 0.7845, 0.5404, 0.9401], ["O", 0.9342, 0.9272, 0.9822], ["O", 0.7457, 0.8165, 0.6276], ["O", 0.8125, 0.5583, 0.6995], ["O", 0.9034, 0.3763, 0.8314], ["O", 0.6274, 0.3531, 0.2933], ["Si", 0.8108, 0.9425, 0.9049], ["Y", 0.016, 0.6494, 0.311], ["Si", 0.323, 0.5072, 0.2648], ["Y", 0.5906, 0.8354, 0.7526], ["O", 0.0401, 0.3943, 0.0191], ["N", 0.4114, 0.3175, 0.5585], ["O", 0.5938, 0.6457, 0.8138], ["Y", 0.8772, 0.1992, 0.7364], ["O", 0.2328, 0.6161, 0.2911], ["N", 0.411, 0.6306, 0.938], ["N", 0.9817, 0.8526, 0.6211], ["O", 0.301, 0.8347, 0.2929], ["O", 0.1102, 0.0365, 0.7187], ["O", 0.2021, 0.2207, 0.4538], ["O", 0.2056, 0.8392, 0.6406], ["Si", 0.2622, 0.7289, 0.3763], ["Si", 0.2181, 0.0834, 0.0644], ["Si", 0.4969, 0.6474, 0.4102], ["Y", 0.7978, 0.2147, 0.2146], ["N", 0.7577, 0.8071, 0.8866], ["O", 0.826, 0.029, 0.5677], ["O", 0.974, 0.5637, 0.4782], ["O", 0.0205, 0.6656, 0.8101], ["N", 0.6909, 0.3541, 0.7768], ["N", 0.512, 0.8622, 0.9557], ["O", 0.8079, 0.0791, 0.344], ["Si", 0.0348, 0.3562, 0.8827], ["Si", 0.5327, 0.244, 0.2502], ["O", 0.3681, 0.6821, 0.4556], ["O", 0.2932, 0.826, 0.8553], ["Si", 0.8522, 0.9095, 0.6467], ["Y", 0.2876, 0.3922, 0.7266], ["Si", 0.3408, 0.9644, 0.2472], ["Y", 0.4899, 0.131, 0.5245], ["O", 0.3143, 0.7457, 0.0762], ["O", 0.1117, 0.4547, 0.8092], ["O", 0.9093, 0.2944, 0.5774], ["O", 0.2033, 0.0505, 0.9292]]}, "run_times": ["r²SCAN and HSE06 on the channel's crystal in our DFT code (4 atoms): 11 s on 16 vCPUs (Intel Xeon).", "melt, quench and vibrations of the glass with PET-MAD, 6 runs (115 atoms): 2,150 to 2,981 s each on 4 vCPUs (AMD EPYC).", "r²SCAN relaxation of the glass in our DFT code, 6 runs (115 atoms): 141 to 360 s each on 16 vCPUs (AMD EPYC, Intel Xeon).", "levels of the glass in our DFT code, once with HSE06 and twice with dielectric-dependent PBE0, 6 runs (115 atoms): 164 to 288 s each on 16 vCPUs (AMD EPYC, Intel Xeon).", "melt and quench of the insulator on the channel with PET-MAD, 10 runs (294 atoms): 1,174 to 3,947 s each on 16 vCPUs (AMD EPYC, Intel Xeon).", "r²SCAN relaxation of the stack in our DFT code, 10 runs (384 atoms): 326 to 745 s each on 16 vCPUs (AMD EPYC, Intel Xeon)."]}